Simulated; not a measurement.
{"formula": "AgCdGaTe3", "space_group": "Cm", "property": "electronic permittivity and Born charges", "method": {"name": "HSE06 perturbation theory, with the ions held, on the structure from r²SCAN+rVV10", "program": "dft", "known_error": "In our tests of HSE06 on 19 crystals without moments, the electronic permittivity was typically 2% from the measured one, and at worst 35% too low."}, "notes": ["The structure's stability wasn't tested in HSE06.", "The remaining notes are on the crystal's structure and ground state.", "The ground state's two gaps alone don't show whether spin–orbit coupling has inverted the bands.", "r²SCAN+rVV10 puts Cu's and Ag's filled d levels too high, so such a compound's gap is typically 0.6 to 1.1 eV too narrow, and can close.", "With spin–orbit coupling a gap in r²SCAN+rVV10 is usually too narrow, unless the bands are inverted, so it needn't be nearer the real one than the gap without."], "caution": "Some of these results are doubtful; see the notes after them.", "values": {"electronic_permittivity": null, "refractive_index": null, "principal_refractive_indices": null, "birefringence": null, "reflectance_below_the_gap": null, "electronic_polarisability_Å3_per_formula_unit": null, "electronic_permittivity_tensor": null, "born_charges_e": null}, "structure": {"cell": {"a": 14.825, "b": 4.427, "c": 6.43, "beta": 115.76}, "sites": [["Ag", "2a", 0, 0, 0], ["Cd", "2a", 0.3273, 0, 0.3238], ["Ga", "2a", 0.6592, 0, 0.6402], ["Te", "2a", 0.1593, 0, 0.8831], ["Te", "2a", 0.5006, 0, 0.2534], ["Te", "2a", 0.8247, 0, 0.59]], "relaxed_in": "r²SCAN+rVV10", "starting_structure": "a calculated one, made by putting other elements into a structure from the Materials Project or the Crystallography Open Database and relaxing it with the learned potential PET-OMat"}, "ground_state": {"method": "r²SCAN+rVV10", "program": "dft", "energy_above_hull_meV_per_atom": 22, "magnetic_order": "none"}, "notes_on_the_results": {"notes": ["The numbers that follow are only as calculated, and are too unsure to count as results. The response to a field didn't converge with the k-points of our usual mesh, and no finer one was run.", "Electronic permittivity ε∞, with the ions held: 7.78 along b, and from 7.81 to 7.85 in the plane of a and c, with a mean of 7.81. Well below the gap and above the vibrations, the mean gives a refractive index of 2.795, and the birefringence is 0.013.", "Born charges in e, as means over directions: Ag +1.10, Cd +2.25, Ga +2.61 (principal values +2.19, +2.55 and +3.09), Te1 −2.10 (principal values −2.87, −2.10 and −1.33), Te2 −1.83 (principal values −2.35, −1.77 and −1.36), Te3 −2.02 (principal values −2.45, −2.02 and −1.61).", "Where the gap without exact exchange is narrow or closed, as it is here, HSE06's electronic permittivity can be far off.", "Spin–orbit coupling may invert the bands, and these values, which leave it out, could then be far off."]}, "run_times": {"this_property": ["HSE06 single point (6 atoms, 48 k-points): 18 s on 16 vCPUs (AMD EPYC).", "HSE06 DFPT permittivity and Born charges with their ground state (6 atoms, 48 k-points): 17 min on 16 vCPUs (AMD EPYC).", "Together these used 4.6 vCPU-hours."]}}